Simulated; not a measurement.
{"formula": "MoSe4Cl", "space_group": "P-1", "property": "spin–orbit splittings at the band edges", "method": {"name": "r²SCAN with spin–orbit coupling", "program": "dft", "known_error": "In our tests on 11 semiconductors with no atom heavier than tellurium, r²SCAN's split-off energies were typically 5% under the measured ones (in Carrier and Wei, arXiv:cond-mat/0403409), while its gaps are usually too narrow, and its spin splittings have had only one test against measurement (Sakano et al., arXiv:1205.3005)."}, "notes": ["The bands, and so the gap, were made self-consistent with spin–orbit coupling, with no atom moved.", "The crystal has an inversion, which with time reversal keeps every level twofold, so no band's spins are split.", "Coordinates of k are in the reciprocal axes of the conventional cell.", "The remaining notes are on the crystal's structure and ground state.", "The gap in r²SCAN+rVV10 is typically 20 to 30% too narrow, by our tests."], "structure": {"cell": {"a": 6.385, "b": 7.453, "c": 8.005, "alpha": 56.06, "beta": 66.56, "gamma": 76.22}, "sites": [["Mo", "2i", 0.2205, 0.0012, 0], ["Se", "2i", 0.0198, 0.6595, 0.1537], ["Se", "2i", 0.1303, 0.131, 0.6671], ["Se", "2i", 0.3933, 0.2042, 0.104], ["Se", "2i", 0.4567, 0.7113, 0.2457], ["Cl", "2i", 0.2566, 0.8087, 0.6084]], "relaxed_in": "r²SCAN+rVV10", "starting_structure": "a calculated one from the Open Quantum Materials Database"}, "values": {"r²SCAN_gap_without_the_coupling_eV": 1.33, "r²SCAN_gap_with_the_coupling_eV": 1.32, "valence_top_at": "zone-boundary point k = (0, 0.5, 0)", "conduction_bottom_at": "near k = (0.37, 0.11, −0.3)", "valence_spin_splitting_meV": 0, "valence_spin_splitting_coefficient_α_eV_Å": 0, "conduction_spin_splitting_meV": 0, "conduction_spin_splitting_coefficient_α_eV_Å": 0}, "ground_state": {"method": "r²SCAN+rVV10", "program": "dft", "energy_above_hull_meV_per_atom": 18, "magnetic_order": "none"}, "notes_on_the_results": {"notes": ["Without the coupling, neither edge is a threefold level that lies clear of the other bands, so no split-off energy is given."]}, "run_times": {"this_property": ["r²SCAN single point (12 atoms, 36 k-points): 12 s on 4 vCPUs (Intel Xeon).", "r²SCAN single point (12 atoms, 150 k-points): 7 s on 16 vCPUs (AMD EPYC).", "r²SCAN single point with band energies, 2 runs (12 atoms, 36 k-points): 10 s (bands at 141 k-points) and 10 s (bands at 53 k-points) on 16 vCPUs.", "r²SCAN single point with band energies (12 atoms, 36 k-points, bands at 30 k-points): 21 s on 4 vCPUs (Intel Xeon).", "r²SCAN+SOC single point with band energies (12 atoms, 36 k-points, with a search for the band edges over many further k-points): 35 s on 16 vCPUs (Intel Xeon).", "Together these used 19 vCPU-minutes."]}}